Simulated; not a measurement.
{"formula": "TeO2", "space_group": "P2_12_12_1", "property": "second-order optical susceptibility", "method": {"name": "r²SCAN perturbation theory to third order, for the electrons at low frequency with the ions held", "program": "The DFT code, with our own scripts for the figures over directions", "known_error": "In our tests on 17 crystals with gaps over 1.5 eV in r²SCAN, a main entry was typically 15% from the one measured with infrared light and at worst 3 times it, in NaNO₂, and small entries were far rougher."}, "notes": ["The response has local fields but no excitons, and keeps r²SCAN's own gap, which is about 3.7 eV on its k-mesh, though a mesh can miss the band edges.", "d is half of χ⁽²⁾, in Voigt's notation with x, y and z along a, b and c. Symmetry, and Kleinman's at low frequency, gives the entries that aren't listed, and all change sign in the inverted crystal.", "A powder's d is Kurtz and Perry's root mean square over orientations, which ignores phase matching. The largest d is a size, without its sign.", "Miller's ratio is the powder's d over the cube of the mean linear susceptibility.", "The values leave out spin–orbit coupling.", "The remaining notes are on the crystal's structure and ground state.", "The gap in r²SCAN is typically 20 to 30% too narrow, by our tests.", "With spin–orbit coupling a gap in r²SCAN is usually too narrow, so it needn't be nearer the real one than the gap without."], "values": {"powder_d_pm_per_V": 0.57, "largest_d_with_pump_and_harmonic_polarised_alike_pm_per_V": 0.78, "light_polarised_for_that_d": "at θ = 55° from z and φ = 45° from x", "d_pm_per_V": {"d14": -0.68}, "refractive_indices_for_light_polarised": {"along a": 2.108, "along b": 2.092, "along c": 2.206}, "miller_ratio_pm_per_V": 0.013}, "measured": ["Measured on TeO2 (phase not stated): refractive index 2.18 (in the basal plane, n_infinity, electronic long-wavelength limit).", "Measured on TeO2 (P41212): refractive index 2.412 (single crystal, at 633 nm, along c).", "Measured on TeO2 (phase not stated): refractive index 2.18 (single crystal, in the basal plane, long-wavelength limit).", "Measured on TeO2 (P41212): refractive index 2.26 (in the basal plane).", "Measured on TeO2 (paratellurite, P41212): refractive index 2.4112 (at 632.8 nm, along c, 298 K)."], "structure": {"cell": {"a": 4.433, "b": 4.884, "c": 8.785}, "sites": [["Te", "4a", 0.1186, 0.0322, 0.3975], ["O", "4a", 0.1709, 0.2465, 0.2246], ["O", "4a", 0.2253, 0.3572, 0.5397]], "relaxed_in": "r²SCAN", "starting_structure": "a measured one from the Crystallography Open Database"}, "ground_state": {"method": "r²SCAN", "program": "dft", "energy_above_hull_meV_per_atom": 0, "magnetic_order": "none"}, "run_times": {"this_property": ["r²SCAN DFPT Raman tensors and χ⁽²⁾ with their ground state (12 atoms, 32 k-points, 192-point k-mesh for the field's response in a reduced basis): 11 min on 16 vCPUs (AMD EPYC)."]}}